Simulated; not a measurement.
{"formula": "KPb4S5", "space_group": "C2/m", "property": "relaxed structure and formation energy", "method": {"name": "r²SCAN+rVV10", "program": "dft"}, "notes": ["A learned potential took the relaxation's first steps, and DFT finished it. No distortion of lower symmetry was looked for, except any that an order of spins or orbitals brings, so the crystal may be unstable against one.", "The values with spin–orbit coupling rest on a further run, with no atom moved. All the others leave it out. In our tests on four compounds of Pb, formation energies lay 0.12 eV per atom below measured enthalpies on average without the coupling, and 0.03 below with it.", "The hull is built from a list of measured and predicted phases of these elements, in the same method. Most of those were relaxed by a learned potential and then loosely by DFT, which in a few left the potential's cell as it was.", "Without spin–orbit coupling, which lowers free atoms of Tl, Pb, Bi and Po, the cohesive energy is too high.", "The states at the Fermi level are averaged over about 0.1 eV.", "A label such as Pb1 counts that element's sites, in the structure's order.", "The formation energy is relative to bcc K, fcc Pb and orthorhombic S₈.", "Our list of phases has no other structure of this formula, so none was compared."], "values": {"formation_energy_eV_per_atom": -0.739, "energy_above_hull_meV_per_atom": 26, "cohesive_energy_eV_per_atom": 3.61, "band_gap_eV": 0.0, "states_at_fermi_level_per_eV_per_atom": 0.47, "unenhanced_sommerfeld_coefficient_mJ_per_K2_per_mol_of_atoms": 1.1, "density_g_per_cm3": 6.54, "volume_Å3_per_atom": 26.12, "magnetic_order": "none", "formation_energy_with_spin_orbit_eV_per_atom": -0.646, "band_gap_with_spin_orbit_eV": 0.0, "states_at_fermi_level_with_spin_orbit_per_eV_per_atom": 0.47, "dimensions_of_bonding": 3, "is_polar": false, "nearest_neighbours_Å": {"Pb–S": 2.84, "K–S": 3.07}, "neighbours": {"K": "6 S (2 at 3.07 and 4 at 3.12 Å) [KS₆ octahedron, angles 84 to 96°]", "Pb1": "6 S at 2.84 to 3.03 Å [PbS₆ octahedron, angles 87 to 97°]", "Pb2": "6 S at 2.88 to 2.97 Å [PbS₆ octahedron, angles 87 to 95°]", "S1": "6 Pb (4 at 2.97 and 2 at 3.01 Å)", "S2": "5 Pb (1 at 2.88, 2 at 2.89 and 2 at 3.03 Å) and 1 K at 3.07 Å", "S3": "4 Pb (2 at 2.84, 1 at 2.93 and 1 at 2.96 Å) and 2 K at 3.12 Å"}, "lowest_mixture_of_other_formulas": [{"formula": "PbS", "space_group": "Fm-3m", "share_of_atoms": 0.7, "formation_energy_eV_per_atom": -0.671, "structure_is_from": "the Materials Project"}, {"formula": "K2Pb2S3", "space_group": "Fdd2", "share_of_atoms": 0.175, "formation_energy_eV_per_atom": -0.993, "structure_is_from": "our own calculations"}, {"formula": "K2S3", "space_group": "Cmc2_1", "share_of_atoms": 0.125, "formation_energy_eV_per_atom": -0.972, "structure_is_from": "the Materials Project"}], "energy_above_that_mixture_meV_per_atom": 26}, "structure": {"cell": {"a": 13.924, "b": 4.171, "c": 10.385, "beta": 119.96}, "sites": [["K", "2a", 0, 0, 0], ["Pb", "4i", 0.2043, 0, 0.8032], ["Pb", "4i", 0.401, 0, 0.6018], ["S", "2c", 0, 0, 0.5], ["S", "4i", 0.2019, 0, 0.3159], ["S", "4i", 0.3901, 0, 0.1096]], "relaxed_in": "r²SCAN+rVV10", "before_relaxation": {"source": "a calculated one from the Alexandria database", "space_group": "C2/m", "cell": {"a": 14.112, "b": 4.222, "c": 10.492, "beta": 119.94}, "sites": [["K", "2a", 0, 0, 0], ["Pb", "4i", 0.2035, 0, 0.8034], ["Pb", "4i", 0.4, 0, 0.6002], ["S", "2c", 0, 0, 0.5], ["S", "4i", 0.2025, 0, 0.3163], ["S", "4i", 0.389, 0, 0.1095]]}}, "notes_on_the_results": {"notes": ["Through its 6 S, Pb1 shares edges with 9 Pb, and corners with 4 Pb (Pb–S–Pb 171 to 180°). Through its 6 S, Pb2 shares edges with 10 Pb, and corners with 5 Pb (Pb–S–Pb 171 to 180°). That count leaves out K.", "The relaxed crystal is itself among the listed phases, one from Alexandria.", "No moments survive from a start with parallel spins."], "on_the_method": {"known_error": "On compounds with a large volume per atom in our tests, it missed measured formation enthalpies by 0.06 eV per atom and volumes by 1.7% on average. Its competing phases and elements may have used any of our builds. Put on one zero, their energies agreed within 0.13 meV per atom in nine of ten, but about one magnetic run in fifty ended in another state."}}, "run_times": {"relaxation_and_ground_state": ["The learned potential PET-MAD, first guess at the structure, which DFT may not use (10 atoms): 22 s on 4 vCPUs (Intel Xeon).", "r²SCAN+rVV10 single point, 3 runs (10 atoms): from 12 s (120 k-points, spin-polarised, light settings) to 15 s (36 k-points, spin-polarised) on 4 vCPUs, summing to 39 s.", "r²SCAN+rVV10 relaxation, 2 runs (10 atoms): 9 s (400 k-points, 3 steps) and 13 s (144 k-points, 7 steps) on 16 vCPUs (AMD EPYC).", "r²SCAN+rVV10 single point with band energies (10 atoms, 200 k-points, bands at 239 k-points): 3 s on one H100 GPU.", "r²SCAN+rVV10 single point with density of states (10 atoms, 81 k-points, 648-point k-mesh for the density of states): 23 s on 4 vCPUs (Intel Xeon Platinum 8488C).", "r²SCAN+rVV10+SOC single point with density of states (10 atoms, 81 k-points, 648-point k-mesh for the density of states): 4 s on one H100 GPU.", "Together these used 11 vCPU-minutes and 7 s of an H100."]}}